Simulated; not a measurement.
{"material": "Cu(111) on TaC(110) (rock salt structure)", "family": "metal films on conducting carbides and nitrides", "design": {"metal": "Cu(111)", "substrate": "TaC(110)"}, "interface": "Cu(111) on TaC(110) (rock salt structure)", "metal_structure": "fcc", "model": "A clean film on a clean face, at 0 K. It is strained to a common cell with at least six of its atoms to a layer, and never to a smaller one or a multiple of that, even where the two lattices match, so it usually meets the face at many different sites. The work of adhesion is the work to part them, or twice the metal's surface energy if that is less. The contact angle follows from it by the Young–Dupré equation.", "method": "r²SCAN+rVV10 with PAW at 450 eV, in the DFT code. The learned potential PET-MAD searched for the face's reconstruction and the film's placing, and DFT relaxed the lowest that it found, with the ceramic's lower half held and the film's outer layers rigid. There is no dipole correction. Each material's crystal and surface energy, and an insulator's band edges, were calculated once beforehand, and aren't among this design's timed runs.", "check_against_measurements": {"summary": "The work of adhesion was compared with published wetting, mostly read at second hand (Samsonov 1980, Xiao 1996, Nicholas 1998, Frage 2002, and others). Nearly all is of liquid drops, whose works were divided by 0.78, the median ratio of the liquids' measured tensions to the calculated surface energies. Only six pairs on these crystals were scored, too few for a verdict. Changes between Ag, Cu, Co and Ni on TiN were 0.89 J/m² off, against 1.68 for predicting none. The one change of substrate was 2.7 J/m² off, against a single doubtful angle for Co on ZrN, so the least change is supported only for a change of metal. On TiN and TiC, Ag, Cu, Co and Sn came out 0.5 to 1.2 J/m² too high. Pairs that reacted in the laboratory or were disputed were left out, though some are allowed here, such as Co on TiC. The angle was not scored, and the height is unchecked. Those six are all on the rock salt structure. Two that were found later, Cu on Mo₂C and Ag on Ti₂SnC, were missed by 0.1 and 0.2 J/m². The second was calculated to wet fully, so its value is just twice silver's surface energy. The other structures are unchecked, as are films of Sb, Bi and compounds.", "properties": {"work of adhesion": {"bar": "missed, with an error in a change of 1.30 J/m² where at most 0.45 was allowed, on 4 independent changes where 8 were needed", "least_change_taken_as_resolved": "1.5 J/m²"}}}, "work_of_adhesion_J_per_m2": 3.66, "work_to_part_J_per_m2": 3.66, "work_to_part_before_sides_relax_J_per_m2": 4.2, "work_to_part_by_PET_MAD_J_per_m2": 3.25, "given_back_as_sides_relax_J_per_m2": {"film": 0.44, "ceramic": 0.1}, "contact_angle_degrees": 13, "metal_surface_energy_J_per_m2": 1.85, "ceramic_surface_energy_mean_of_both_faces_J_per_m2": 3.75, "first_layer_above_highest_ceramic_atom_angstrom": 2.01, "first_layer_to_nearest_ceramic_atom": {"Cu–C": {"least_angstrom": 1.96, "mean_angstrom": 2.67, "film_atoms": 10, "film_atoms_near_the_least": 5, "near_means_within_angstrom": 0.35}, "Cu–Ta": {"least_angstrom": 2.51, "mean_angstrom": 2.8, "film_atoms": 10, "film_atoms_near_the_least": 5, "near_means_within_angstrom": 0.35}}, "in_the_top_angstrom_of_a_cell_of_the_bare_face": "1 C and 1 Ta", "area_angstrom2": 56.1, "film_principal_strains": [0.0214, 0.0007], "angle_as_laid_between_film_shortest_in_plane_bond_and_face_shortest_repeat_degrees": 0.0, "k_mesh": [6, 2, 1], "structure_relaxed_by_PET_MAD": {"cell_angstrom": [[0.0, 4.454, 0.0], [-12.599, 0.0, 0.0], [0.0, 0.0, 27.185]], "elements": ["C", "C", "C", "C", "Ta", "Ta", "Ta", "Ta", "C", "C", "C", "C", "Ta", "Ta", "Ta", "Ta", "C", "C", "C", "C", "Ta", "Ta", "Ta", "Ta", "C", "C", "C", "C", "Ta", "Ta", "Ta", "Ta", "C", "C", "C", "C", "Ta", "Ta", "Ta", "Ta", "C", "C", "C", "C", "Ta", "Ta", "Ta", "Ta", "Cu", "Cu", "Cu", "Cu", "Cu", "Cu", "Cu", "Cu", "Cu", "Cu", "Cu", "Cu", "Cu", "Cu", "Cu", "Cu", "Cu", "Cu", "Cu", "Cu", "Cu", "Cu", "Cu", "Cu", "Cu", "Cu", "Cu", "Cu", "Cu", "Cu", "Cu", "Cu", "Cu", "Cu", "Cu", "Cu", "Cu", "Cu", "Cu", "Cu"], "positions_angstrom": [[-9.448, 2.229, 5.5], [-6.299, 2.229, 5.5], [-3.149, 2.229, 5.5], [-12.598, 2.229, 5.5], [-9.448, 0.002, 5.688], [-6.299, 0.002, 5.688], [-3.149, 0.002, 5.688], [-12.598, 0.002, 5.688], [-7.874, 0.002, 7.068], [-4.724, 0.002, 7.068], [-1.574, 0.002, 7.068], [-11.023, 0.002, 7.068], [-7.874, 2.229, 6.974], [-4.724, 2.229, 6.974], [-1.574, 2.229, 6.974], [-11.023, 2.229, 6.974], [-9.449, 2.227, 8.652], [-6.299, 2.227, 8.652], [-3.15, 2.227, 8.652], [0.0, 2.227, 8.652], [-9.449, 0.0, 8.652], [-6.299, 0.0, 8.652], [-3.15, 0.0, 8.652], [0.0, 0.0, 8.652], [-7.874, 0.002, 10.235], [-4.727, 0.002, 10.234], [-1.586, 0.004, 10.221], [-11.015, 0.003, 10.222], [-7.857, 2.229, 10.241], [-4.741, 2.229, 10.24], [-1.577, 2.231, 10.21], [-11.02, 2.23, 10.21], [-9.468, 2.23, 11.832], [-6.3, 2.226, 11.865], [-3.133, 2.229, 11.829], [-12.601, 2.231, 11.806], [-9.47, 0.003, 11.87], [-6.304, -0.0, 11.821], [-3.136, 0.002, 11.869], [-12.603, 0.004, 11.82], [-7.916, -0.0, 13.41], [-4.689, -0.001, 13.41], [-1.559, 0.002, 13.363], [-11.046, 0.003, 13.362], [-7.903, 2.23, 13.273], [-4.698, 2.229, 13.273], [-1.551, 2.236, 13.264], [-11.056, 2.236, 13.264], [-1.345, 4.47, 15.314], [-0.012, 2.239, 15.544], [-3.899, 4.45, 15.3], [-2.664, 2.226, 15.612], [-6.305, 4.412, 14.67], [-5.146, 2.196, 15.756], [-8.72, 4.447, 15.294], [-7.5, 2.189, 15.764], [-11.276, 4.471, 15.312], [-9.968, 2.228, 15.617], [-1.279, 1.505, 17.556], [-0.023, 3.771, 17.498], [-3.796, 1.475, 17.634], [-2.541, 3.77, 17.519], [-6.321, 1.468, 17.706], [-5.062, 3.77, 17.563], [-8.85, 1.47, 17.639], [-7.584, 3.768, 17.562], [-11.363, 1.502, 17.558], [-10.104, 3.766, 17.525], [-1.285, 2.966, 19.629], [-0.025, 0.739, 19.629], [-3.804, 2.966, 19.629], [-2.545, 0.739, 19.629], [-6.324, 2.966, 19.629], [-5.064, 0.739, 19.629], [-8.844, 2.966, 19.629], [-7.584, 0.739, 19.629], [-11.364, 2.966, 19.629], [-10.104, 0.739, 19.629], [-1.285, 4.451, 21.685], [-0.025, 2.223, 21.685], [-3.804, 4.451, 21.685], [-2.545, 2.223, 21.685], [-6.324, 4.451, 21.685], [-5.064, 2.223, 21.685], [-8.844, 4.451, 21.685], [-7.584, 2.223, 21.685], [-11.364, 4.451, 21.685], [-10.104, 2.223, 21.685]]}, "structure_relaxed_by_DFT": {"cell_angstrom": [[0.0, 4.454, 0.0], [-12.599, 0.0, 0.0], [0.0, 0.0, 27.185]], "elements": ["C", "C", "C", "C", "Ta", "Ta", "Ta", "Ta", "C", "C", "C", "C", "Ta", "Ta", "Ta", "Ta", "C", "C", "C", "C", "Ta", "Ta", "Ta", "Ta", "C", "C", "C", "C", "Ta", "Ta", "Ta", "Ta", "C", "C", "C", "C", "Ta", "Ta", "Ta", "Ta", "C", "C", "C", "C", "Ta", "Ta", "Ta", "Ta", "Cu", "Cu", "Cu", "Cu", "Cu", "Cu", "Cu", "Cu", "Cu", "Cu", "Cu", "Cu", "Cu", "Cu", "Cu", "Cu", "Cu", "Cu", "Cu", "Cu", "Cu", "Cu", "Cu", "Cu", "Cu", "Cu", "Cu", "Cu", "Cu", "Cu", "Cu", "Cu", "Cu", "Cu", "Cu", "Cu", "Cu", "Cu", "Cu", "Cu"], "positions_angstrom": [[-9.448, 2.229, 5.5], [-6.299, 2.229, 5.5], [-3.149, 2.229, 5.5], [-12.598, 2.229, 5.5], [-9.448, 0.002, 5.688], [-6.299, 0.002, 5.688], [-3.149, 0.002, 5.688], [-12.598, 0.002, 5.688], [-7.874, 0.002, 7.068], [-4.724, 0.002, 7.068], [-1.574, 0.002, 7.068], [-11.023, 0.002, 7.068], [-7.874, 2.229, 6.974], [-4.724, 2.229, 6.974], [-1.574, 2.229, 6.974], [-11.023, 2.229, 6.974], [-9.449, 2.227, 8.652], [-6.299, 2.227, 8.652], [-3.15, 2.227, 8.652], [0.0, 2.227, 8.652], [-9.449, 0.0, 8.652], [-6.299, 0.0, 8.652], [-3.15, 0.0, 8.652], [0.0, 0.0, 8.652], [-7.87, 0.001, 10.231], [-4.728, 0.002, 10.231], [-1.583, 0.004, 10.223], [-11.016, 0.003, 10.223], [-7.871, 2.228, 10.264], [-4.729, 2.229, 10.265], [-1.582, 2.231, 10.256], [-11.017, 2.23, 10.256], [-9.462, 2.229, 11.823], [-6.3, 2.227, 11.844], [-3.138, 2.229, 11.822], [-12.599, 2.23, 11.8], [-9.457, 0.002, 11.859], [-6.299, 0.0, 11.861], [-3.143, 0.002, 11.858], [-12.6, 0.004, 11.818], [-7.889, 0.001, 13.404], [-4.712, 0.001, 13.406], [-1.564, 0.004, 13.352], [-11.036, 0.004, 13.353], [-7.902, 2.228, 13.266], [-4.697, 2.228, 13.267], [-1.549, 2.234, 13.269], [-11.052, 2.234, 13.269], [-1.328, 4.456, 15.302], [-0.008, 2.221, 15.539], [-3.89, 4.434, 15.265], [-2.654, 2.209, 15.607], [-6.306, 4.397, 14.743], [-5.127, 2.179, 15.743], [-8.727, 4.432, 15.258], [-7.497, 2.178, 15.745], [-11.288, 4.456, 15.301], [-9.965, 2.208, 15.612], [-1.269, 1.465, 17.534], [-0.013, 3.743, 17.478], [-3.782, 1.44, 17.606], [-2.534, 3.74, 17.498], [-6.312, 1.438, 17.665], [-5.056, 3.747, 17.535], [-8.841, 1.439, 17.608], [-7.568, 3.747, 17.535], [-11.355, 1.464, 17.536], [-10.09, 3.74, 17.499], [-1.274, 2.95, 19.588], [-0.014, 0.723, 19.588], [-3.793, 2.95, 19.588], [-2.534, 0.723, 19.588], [-6.313, 2.95, 19.588], [-5.053, 0.723, 19.588], [-8.833, 2.95, 19.588], [-7.573, 0.723, 19.588], [-11.352, 2.95, 19.588], [-10.093, 0.723, 19.588], [-1.274, 4.435, 21.644], [-0.014, 2.207, 21.644], [-3.793, 4.435, 21.644], [-2.534, 2.207, 21.644], [-6.313, 4.435, 21.644], [-5.053, 2.207, 21.644], [-8.833, 4.435, 21.644], [-7.573, 2.207, 21.644], [-11.352, 4.435, 21.644], [-10.093, 2.207, 21.644]]}, "run_times": ["search of a film's placings with PET-MAD (88 atoms): 74 s on 16 vCPUs (AMD EPYC).", "r²SCAN+rVV10 relaxation of a slab, 5 runs (40 to 88 atoms): 38 to 404 s each on 16 vCPUs (AMD EPYC, Intel Xeon)."]}